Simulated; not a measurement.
{"formula": "CaIn", "space_group": "Cmmm", "property": "relaxed structure and formation energy", "method": {"name": "r²SCAN", "program": "dft", "known_error": "On alloys and other crystals with few anions or none in our tests, it missed measured formation enthalpies by 0.05 eV per atom and volumes by 1.5% on average. Its competing phases and elements may have used any of our builds. Put on one zero, their energies agreed within 0.13 meV per atom in nine of ten, but about one magnetic run in fifty ended in another state."}, "notes": ["A learned potential took the relaxation's first steps, and DFT finished it. No distortion of lower symmetry was looked for, except any that an order of spins or orbitals brings, so the crystal may be unstable against one.", "The hull is built from a list of measured and predicted phases of these elements, in the same method. Most of those were relaxed by a learned potential and then loosely by DFT, which in a few left the potential's cell as it was.", "The states at the Fermi level are averaged over about 0.1 eV.", "The formation energy is relative to fcc Ca and tetragonal In."], "structure": {"cell": {"a": 7.418, "b": 8.252, "c": 3.689}, "sites": [["Ca", "4i", 0, 0.2221, 0], ["In", "4h", 0.289, 0, 0.5]], "relaxed_in": "r²SCAN", "before_relaxation": {"source": "a calculated one from the Alexandria database", "space_group": "Cmmm", "cell": {"a": 7.453, "b": 8.036, "c": 3.823}, "sites": [["Ca", "4i", 0, 0.2287, 0], ["In", "4h", 0.2824, 0, 0.5]]}}, "values": {"formation_energy_eV_per_atom": -0.582, "energy_above_hull_meV_per_atom": 0, "cohesive_energy_eV_per_atom": 2.82, "band_gap_eV": 0.0, "states_at_fermi_level_per_eV_per_atom": 0.39, "unenhanced_sommerfeld_coefficient_mJ_per_K2_per_mol_of_atoms": 0.93, "density_g_per_cm3": 4.56, "volume_Å3_per_atom": 28.23, "magnetic_order": "none", "dimensions_of_bonding": 3, "is_polar": false, "nearest_neighbours_Å": {"In–In": 3.13, "Ca–In": 3.33}, "neighbours": {"Ca": "8 In (4 at 3.33 and 4 at 3.37 Å) and 5 Ca (1 at 3.67, 2 at 3.69 and 2 at 3.74 Å)", "In": "3 In (1 at 3.13 and 2 at 3.69 Å) and 8 Ca (4 at 3.33 and 4 at 3.37 Å)"}, "lowest_mixture_of_other_formulas": [{"formula": "Ca13In14", "space_group": "C2/m", "share_of_atoms": 0.844, "formation_energy_eV_per_atom": -0.549, "structure_is_by_analogy": true}, {"formula": "Ca3In2", "space_group": "P4_2/mnm", "share_of_atoms": 0.156, "formation_energy_eV_per_atom": -0.499, "structure_is_from": "Alexandria"}], "energy_above_that_mixture_meV_per_atom": -41}, "notes_on_the_results": {"notes": ["Another structure of this formula, one from the Materials Project in space group I4/mmm, lies 3 meV per atom below the crystal, which counts as a tie, and has nearly the same volume.", "No moments survive from a start with parallel spins."]}, "run_times": {"relaxation_and_ground_state": ["The learned potential PET-MAD, first guess at the structure, which DFT may not use (4 atoms): 12 s on 4 vCPUs (Intel Xeon).", "r²SCAN single point, 3 runs (4 atoms): from 6 s (300 k-points, light settings) to 10 s (300 k-points, spin-polarised, light settings) on 4 vCPUs, summing to 24 s.", "r²SCAN relaxation (4 atoms, 350 k-points, 6 steps): 14 s on 4 vCPUs (Intel Xeon).", "r²SCAN relaxation (4 atoms, 1,872 k-points, 7 steps): 21 s on 16 vCPUs (Intel Xeon).", "r²SCAN single point with band energies (4 atoms, 384 k-points, bands at 322 k-points): 13 s on 4 vCPUs (Intel Xeon).", "Together these used 9.8 vCPU-minutes."]}}